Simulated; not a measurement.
{"formula": "KAgZnS2", "space_group": "Cmme", "property": "relaxed structure and formation energy", "method": {"name": "r²SCAN+rVV10", "program": "dft"}, "notes": ["The hull is built from a list of measured and predicted phases of these elements, in the same method. Most of those were relaxed by a learned potential and then loosely by DFT, which in a few left the potential's cell as it was.", "In our tests the cohesive energies of 22 transition metals missed by 0.4 eV per atom on average, and a compound carries its elements' errors in proportion.", "The formation energy is relative to bcc K, fcc Ag, hcp Zn and orthorhombic S₈.", "Our list of phases has no other structure of this formula, so none was compared.", "r²SCAN+rVV10 puts Cu's and Ag's filled d levels too high, so such a compound's gap is typically 0.6 to 1.1 eV too narrow, and can close."], "values": {"formation_energy_eV_per_atom": -0.852, "energy_above_hull_meV_per_atom": 32, "cohesive_energy_eV_per_atom": 3.24, "band_gap_eV": 2.13, "gap_is_direct": true, "least_direct_gap_eV": 2.13, "density_g_per_cm3": 3.9, "volume_Å3_per_atom": 23.54, "magnetic_order": "none", "dimensions_of_bonding": 3, "is_polar": false, "nearest_neighbours_Å": {"Ag–S": 2.37, "Zn–S": 2.37, "K–S": 3.29}, "neighbours": {"K": "6 S (2 at 3.29 and 4 at 3.43 Å) [2 more S at 3.99 Å]", "Ag": "2 S at 2.37 Å (180° apart) and 2 Ag at 2.87 Å", "Zn": "4 S at 2.37 Å and 2 Zn at 2.87 Å [ZnS₄ tetrahedron, angles 105 to 117°]", "S": "1 Ag at 2.37 Å, 2 Zn at 2.37 Å and 3 K (1 at 3.29 and 2 at 3.43 Å)"}, "shortest_distances_of_other_pairs_Å": {"Ag–Zn": 3.44, "K–Ag": 3.66, "K–Zn": 3.87}, "lowest_mixture_of_other_formulas": [{"formula": "K2Zn3S4", "space_group": "Ibam", "share_of_atoms": 0.6, "formation_energy_eV_per_atom": -1.145, "structure_is_from": "the Materials Project"}, {"formula": "KAg5S3", "space_group": "P-62c", "share_of_atoms": 0.2, "formation_energy_eV_per_atom": -0.383, "structure_is_from": "the Materials Project"}, {"formula": "K2Ag4S3", "space_group": "C2/m", "share_of_atoms": 0.2, "formation_energy_eV_per_atom": -0.602, "structure_is_from": "the Materials Project"}], "energy_above_that_mixture_meV_per_atom": 32}, "structure": {"cell": {"a": 5.749, "b": 13.104, "c": 6.248}, "sites": [["K", "4g", 0, 0.25, 0.2627], ["Ag", "4c", 0, 0, 0], ["Zn", "4b", 0.25, 0, 0.5], ["S", "8m", 0, 0.109, 0.6974]], "relaxed_in": "r²SCAN+rVV10", "before_relaxation": {"source": "a calculated one from the Alexandria database", "space_group": "P2/c", "cell": {"a": 7.109, "b": 6.381, "c": 5.964, "beta": 110.54}, "sites": [["K", "2e", 0, 0.2271, 0.25], ["Ag", "2b", 0.5, 0.5, 0], ["Zn", "2f", 0.5, 0.0006, 0.25], ["S", "4g", 0.2896, 0.1959, 0.9115]]}}, "notes_on_the_results": {"notes": ["DFT reaches this structure both by itself and after a learned potential has taken the relaxation's first steps. No distortion of lower symmetry was looked for, except any that an order of spins or orbitals brings, so the crystal may be unstable against one.", "The crystal's relaxation began in space group P2/c with 10 atoms in the primitive cell, and ended within 0.03 Å of the higher symmetry of space group Cmme.", "Through its 4 S, Zn shares edges with 2 Zn. That count leaves out K and Ag.", "No moments survive from a start with parallel spins.", "The band gap is direct, at Γ."], "on_the_method": {"known_error": "On compounds with a large volume per atom in our tests, it missed measured formation enthalpies by 0.06 eV per atom and volumes by 1.7% on average. Its competing phases and elements may have used any of our builds. Put on one zero, their energies agreed within 0.13 meV per atom in nine of ten, but about one magnetic run in fifty ended in another state."}}, "run_times": {"relaxation_and_ground_state": ["The learned potential PET-MAD, first guess at the structure, which DFT may not use (10 atoms): 9 s on 4 vCPUs (AMD EPYC).", "r²SCAN+rVV10 single point, 2 runs (10 atoms, spin-polarised): 21 s (48 k-points) and 21 s (36 k-points) on 4 vCPUs (Intel Xeon).", "r²SCAN+rVV10 relaxation, 3 runs (10 atoms): from 10 s (48 k-points, 5 steps) to 13 s (162 k-points, 2 steps) on 16 vCPUs (Intel Xeon), summing to 35 s.", "r²SCAN+rVV10 relaxation, 2 runs (10 atoms): 8 s (24 k-points, 5 steps) and 11 s (30 k-points, 2 steps) on 4 vCPUs.", "r²SCAN+rVV10 single point with band energies (10 atoms, 48 k-points, bands at 113 k-points): 11 s on 16 vCPUs (Intel Xeon).", "r²SCAN+rVV10 single point with band energies (10 atoms, 48 k-points, bands at 5 k-points): 13 s on 4 vCPUs (Intel Xeon).", "Together these used 18 vCPU-minutes."]}}